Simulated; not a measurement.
{"formula": "ScTi3", "space_group": "Pmmn", "property": "orbital make-up of the electronic states", "method": {"name": "r²SCAN, with Löwdin's projections of the states", "program": "our DFT code", "known_error": "In our tests on 61 crystals, our DFT code and VASP agreed within 0.05 eV on a centre and 1 point on a share nine times in ten, but another choice of orbitals often changes a share by 10 to 60% of itself, and typically moves a centre by 0.1 eV, or by 0.3 for an early metal's d and 0.7 for a metal's p."}, "notes": ["Our DFT code projects the states on free atoms' orbitals, made orthogonal by Löwdin's method, and our own script averages over energy, so counts and shares are approximate.", "A shell's centre is the mean energy of the middle 80% of its filled states, over all its element's atoms, and its marks are the means around their 10% and 90% points. Its count includes its share of the bonds, so a formally empty shell has one too.", "Energies are from the Fermi level, and states are counted down to −17 eV. A shell may have gaps between its marks, so its centre is a mean and needn't be a level. Weight in a distant band can pull a mark far out, and the centre too.", "Densities of states are of both spins, and are converged to about 5%, except beside narrow peaks and in dips. Those at the Fermi level are averaged over about 0.1 eV, so beside a steep edge they take in its tail.", "The rest of the states lies in shells that aren't named, such as most elements' outer s, or in no orbital, as between the atoms. Most metals' empty p shells aren't projected on, so their neighbours' counts and shares take in part of that weight.", "The d shell of Sc is wide enough to take in part of the neighbours' states, so its weight in the filled states and at the Fermi level can be too high."], "caution": "The crystal's structure or ground state is in some doubt; see the notes after the results.", "structure": {"origin_choice": 2, "cell": {"a": 4.751, "b": 6.068, "c": 5.266}, "sites": [["Sc", "2a", 0.25, 0.25, 0.158], ["Ti", "2b", 0.25, 0.75, 0.1889], ["Ti", "4e", 0.25, 0.0046, 0.6611]], "relaxed_in": "r²SCAN", "starting_structure": "a calculated one from the Open Quantum Materials Database"}, "values": {"filled_shells": {"Sc 3d": {"electrons_per_atom": 2.0, "centre_eV": -1.21, "lower_mark_eV": -2.4, "upper_mark_eV": -0.3}, "Ti 3d": {"electrons_per_atom": 2.9, "centre_eV": -1.06, "lower_mark_eV": -2.2, "upper_mark_eV": -0.3}}, "states_at_the_fermi_level_per_eV_per_atom": 0.9, "mean_states_per_eV_per_atom_in_ranges_from_the_fermi_level": {"−1.5 to 0 eV": 1.43, "−0.3 to 0 eV": 1.14, "0 to 0.3 eV": 0.75, "0 to 1.5 eV": 1.57}, "shares_at_the_fermi_level_percent": {"Ti 3d": 74, "Sc 3d": 13, "the rest": 12}, "states_at_the_fermi_level_per_eV_per_atom_of_its_element": {"Sc 3d": 0.48, "Ti 3d": 0.89}}, "ground_state": {"method": "r²SCAN", "program": "our DFT code", "energy_above_hull_meV_per_atom": 72, "magnetic_order": "antiferromagnetic"}, "notes_on_the_results": {"notes": ["Within 1.5 eV of the Fermi level the density of states, per eV and atom and averaged over about 0.1 eV, is highest (2.28) at +1.15 eV. Within 1.5 eV of the Fermi level it is lowest (0.77) at +0.10 eV.", "The remaining notes are on the crystal's structure and ground state.", "DFT often gives a metal weak moments that the real one lacks, so this one's may not be real."]}, "run_times": {"this_property": ["Our DFT code, r²SCAN single point with density of states (8 atoms, 336 k-points, 2,002-point k-mesh for the density of states, spin-polarised): 62 s on 16 vCPUs (AMD EPYC)."]}}